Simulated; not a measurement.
{"formula": "AgS2O6F2", "space_group": "P-1", "property": "magnetic ordering temperature, exchange couplings and magnons", "method": {"name": "r²SCAN+rVV10 fit to collinear orders' energies, with a classical Monte Carlo", "program": "The DFT code and UppASD 6.0.2", "known_error": "Our tests had too few crystals with such spins to give its error."}, "notes": ["The couplings are from the energies of collinear orders, with the relaxed crystal held. 21 runs were made, in cells of up to 44 atoms. The k-meshes have 30 to 60 points.", "The Curie–Weiss temperature is much rougher than an ordering temperature, and can have the wrong sign where couplings compete.", "A coupling's neighbours are the number of such pairs that an atom of its first site has, on average.", "With the same couplings, quantum spins S would have mean-field and Curie–Weiss temperatures (S + 1)/S times as large as these classical ones.", "The remaining notes are on the crystal's structure and ground state.", "Without a U, the gap in r²SCAN+rVV10 of a compound with moments on an open d shell can be several times too narrow.", "r²SCAN+rVV10 can choose the wrong magnetic order, or give one to a crystal that really has none."], "caution": "Some of these results are doubtful; see the notes after them.", "structure": {"cell": {"a": 4.903, "b": 5.091, "c": 7.015, "alpha": 92.54, "beta": 91.32, "gamma": 118}, "sites": [["Ag", "1a", 0, 0, 0], ["S", "2i", 0.3393, 0.679, 0.7581], ["O", "2i", 0.0537, 0.6808, 0.8115], ["O", "2i", 0.3502, 0.4093, 0.793], ["O", "2i", 0.3842, 0.0429, 0.1823], ["F", "2i", 0.3268, 0.6895, 0.5365]], "relaxed_in": "r²SCAN+rVV10", "starting_structure": "a calculated one from the Alexandria database"}, "values": {"neel_temperature_K": null, "mean_field_temperature_K": 73, "curie_weiss_temperature_K": -73, "model_keeps_the_order": true, "magnon_bandwidth_meV": 38, "fastest_magnon_speed_km_per_s": 28, "mean_spins_with_what_they_induce_μB": {"Ag": 1.0}, "chief_couplings": [{"pair": "Ag–Ag", "distance_Å": 4.9, "neighbours": 2, "spins": "opposed", "J_meV": -9.4}]}, "measured": ["Measured on AgF2O6S2 (P21/c): Curie-Weiss temperature 34.1 K."], "ground_state": {"method": "r²SCAN+rVV10", "program": "dft", "energy_above_hull_meV_per_atom": 0, "magnetic_order": "antiferromagnetic"}, "notes_on_the_results": {"notes": ["They are fitted to E = −Σ J e·e over pairs of unit vectors, so a positive J favours parallel spins. There are 7 couplings, out to 8.5 Å, which take in those of longer bonds. Of the couplings, 6 are too small to tell from none, and taken as none. The fit misses the energies by 0.17 meV per spin, where those energies span 19 meV per spin. Divalent silver is like divalent copper, for which KCuF₃ came out over four times too warm, and it has hardly been tested here.", "All of one atom's couplings add up to: Ag +18.8 meV. In such a sum each counts as positive where it favours this order. In the model, parallel spins lie 19 meV per spin above this order, with the structure held.", "In the model this order is stable against every small turn, so no spiral, canting or other order lies lower.", "In a classical Monte Carlo (UppASD) it orders at 2.5 K, against 73 K in mean field. Its couplings of over a twentieth of the strongest join the spins only into chains. The Monte Carlo's figure then rests on what little holds the order together, and on the shape of the sample that was simulated, so it isn't given as a value. Whether and where the real crystal orders would also depend on quantum fluctuations and on the anisotropy, which is left out.", "The magnons are from linear spin-wave theory without anisotropy. The long waves' speed in the slowest direction couldn't be settled.", "The remaining notes are on the crystal's structure and ground state.", "The crystal's relaxation began in space group P-3 with 11 atoms in the primitive cell, and didn't keep that symmetry."]}, "run_times": {"this_property": ["r²SCAN+rVV10 single point, 21 runs (spin-polarised): from 10 s (22 atoms, 60 k-points) to 32 s (44 atoms, 32 k-points) on 16 vCPUs (AMD EPYC), summing to 7.3 min.", "UppASD, classical Heisenberg Monte Carlo temperature scan with the model's ground state and spin waves (2 spins and 2 couplings per cell, supercells of some thousands of spins): 34 s on 16 vCPUs (AMD EPYC).", "Together these used 2.1 vCPU-hours."]}}